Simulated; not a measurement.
{"formula": "Na2O", "space_group": "Fm-3m", "property": "orbital make-up of the electronic states", "method": {"name": "r²SCAN, with Löwdin's projections of the states", "program": "our DFT code", "known_error": "In our tests on 61 crystals, our DFT code and VASP agreed within 0.05 eV on a centre and 1 point on a share nine times in ten, but another choice of orbitals often changes a share by 10 to 60% of itself, and typically moves a centre by 0.1 eV, or by 0.3 for an early metal's d and 0.7 for a metal's p."}, "notes": ["Our DFT code projects the states on free atoms' orbitals, made orthogonal by Löwdin's method, and our own script averages over energy, so counts and shares are approximate.", "A shell's centre is the mean energy of the middle 80% of its filled states, over all its element's atoms, and its marks are the means around their 10% and 90% points. Its count includes its share of the bonds, so a formally empty shell has one too.", "What a shell has below the lowest energy that is counted, as in the 2s bands of N, O and F, is left out, so its count can be short.", "Energies are from the valence-band top, and states are counted down to −12 eV. A shell may have gaps between its marks, so its centre is a mean and needn't be a level. Weight in a distant band can pull a mark far out, and the centre too.", "The shares of the highest filled and the lowest empty state are means over any states that are degenerate with them. Those within 0.3 eV can differ, since a flatter band nearby can outweigh that state.", "The remaining notes are on the crystal's structure and ground state.", "The gap in r²SCAN is typically 20 to 30% too narrow, by our tests."], "caution": "Some of these results are doubtful; see the notes after them.", "structure": {"cell": {"a": 5.498}, "sites": [["Na", "8c", 0.25, 0.25, 0.25], ["O", "4a", 0, 0, 0]], "relaxed_in": "r²SCAN", "starting_structure": "a measured one from the Crystallography Open Database"}, "values": {"filled_shells": {"O 2p": {"electrons_per_atom": 5.4, "centre_eV": -0.42, "lower_mark_eV": -1.1, "upper_mark_eV": -0.1}}, "shares_within_0.3_eV_of_the_valence_band_top_percent": {"O 2p": 96, "the rest": 4}, "shares_within_0.3_eV_of_the_conduction_band_bottom_percent": {"O 2p": 5, "the rest": 95}, "shares_of_the_highest_filled_state_percent": {"O 2p": 98, "the rest": 2}, "shares_of_the_lowest_empty_state_percent": {"the rest": 100}}, "ground_state": {"method": "r²SCAN", "program": "our DFT code", "energy_above_hull_meV_per_atom": 0, "magnetic_order": "none"}, "notes_on_the_results": {"notes": ["The rest of the states lies in shells that aren't named, such as most elements' outer s, or in no orbital, as between the atoms. At the conduction-band bottom it is so large that the named shells are a poor description. Most metals' empty p shells aren't projected on, so their neighbours' counts and shares take in part of that weight."]}, "run_times": {"this_property": ["Our DFT code, r²SCAN single point with density of states (3 atoms, 8×8×8 k-mesh, 18×18×18 k-mesh for the density of states): 4 s on 4 vCPUs (AMD EPYC)."]}}